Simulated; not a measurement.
{"series": "The residual resistivity of TaN (WC type) with defects, about 12 for each 100 of all the crystal's sites", "what_changes": "the defect", "about": "These values are gathered from the members' own records, and the series may have further members that aren't given here. A pair of members is compared in the methods that have both. The methods disagree on it if two put it in opposite orders, each by more than any stated margin, and it's otherwise too close to tell if one is within that margin. Signs are counted likewise. A percentage is null where the mean size is within the margin. Agreement between methods doesn't show that they're right.", "quantities": [{"quantity": "the residual resistivity, in µΩ·cm", "methods_and_checks": ["The Kubo–Greenwood formula on plane-wave DFT in VASP, with our own extrapolation from an added scattering rate η to none, in three random supercells of about 200 sites, with their atoms at rest after relaxations by a learned potential and then PBEsol. The cells' scatter leaves a value unsure by several per cent or more, in all the methods alike, so close members' order is unsure. We didn't calculate whether a crystal would hold so much disorder. We compared about 680 of our results with about 3 defects for each 100 sites, in PBEsol, with the dilute limit by another method and program, which they needn't match exactly. In hosts with ample carriers, about 530 defects with no spin gave a median of 0.99 times that limit, with four fifths between 0.78 and 1.22 times, and all between 0.3 and 2.5. Another 70 weak scatterers, whose limit is under 5 µΩ·cm, gave 0.8 to 2.3 times, and 34 that were run with spin 0.2 to 1.9. In semimetals and other hosts with few carriers, 46 gave 0.1 to 3.3 times. That leaves out the cases that we call unresolved and ten whose guests lay in another place, and no larger amount was compared. The functionals share these errors, so their spread is no bound on them. This method narrowly passed its lab check on crystals. r²SCAN (or PBEsol, for three with moments) was off by a factor of 1.32 on average, where our limit for passing is 1.35, against the measured residual resistivities of 21 crystals with 2 to 26% of vacancies or solutes. It gave 0.6 to 1.3 times the measured value, but 3.5 times for one nitride whose perfect crystal is unstable. It put in the right order all ten pairs that differ only in amount, and whose measured values differ by over 20%. None had interstitials or exchanged atoms, and none was of NiAl, TiN, Ru, Mo, Rh or Ir."], "members": [{"member": "Al on sites of Ta", "note": "Above about 300 µΩ·cm, localisation and the functionals' too small gaps matter, so the true value may be far higher. The perfect crystal should give zero, but gives 270 µΩ·cm in r²SCAN, 180 µΩ·cm in PBEsol and 180 µΩ·cm in LDA, as the fit can take low transitions between a crystal's own bands for scattering. But these cells' spectrum in PBEsol is flat on average up to 0.3 eV, and each method's value is within 10% of what its lowest 0.05 eV gives with no fit, so the fit probably doesn't err so here. The perfect crystal has few or slow carriers, which so few k-points sample poorly, so with few or weak defects the value may be off severalfold.", "r²SCAN": 447.0, "PBEsol": 397.0, "LDA": 394.0}, {"member": "C on sites of N", "note": "This method couldn't resolve the resistivity, so none is given. The perfect crystal should give zero, but on average over the functionals it gives over half as much as these cells, as the fit can take low transitions between a crystal's own bands for scattering."}, {"member": "Cl on sites of N", "note": "In r²SCAN, PBEsol and LDA the cells differ so much that the value is over 15% unsure. The perfect crystal should give zero, but gives 270 µΩ·cm in r²SCAN, 180 µΩ·cm in PBEsol and 180 µΩ·cm in LDA, as the fit can take low transitions between a crystal's own bands for scattering. So the method may not resolve this value, which could be much too high. The perfect crystal has few or slow carriers, which so few k-points sample poorly, so with few or weak defects the value may be off severalfold. In the relaxation up to 30% of a cell's atoms on sites moved by over 0.6 Å, so the lattice has partly rebuilt itself, and the name says only how it began. A cell changed its shape by 7%, which a film's surroundings might not allow. A relaxation stopped early, with forces of up to 0.52 eV/Å and pressures of up to 0.2 GPa.", "r²SCAN": 236.0, "PBEsol": 216.0, "LDA": 214.0}, {"member": "H on sites of N", "note": "The perfect crystal should give zero, but gives 270 µΩ·cm in r²SCAN, 180 µΩ·cm in PBEsol and 180 µΩ·cm in LDA, as the fit can take low transitions between a crystal's own bands for scattering. So the method may not resolve this value, which could be much too high. The perfect crystal has few or slow carriers, which so few k-points sample poorly, so with few or weak defects the value may be off severalfold. In the relaxation up to 14 of a cell's atoms on sites moved by over 0.6 Å, so many of its defects may have changed their form, and the name says only how they began. A relaxation stopped early, with forces of up to 0.20 eV/Å and pressures of up to 0.1 GPa.", "r²SCAN": 432.0, "PBEsol": 389.0, "LDA": 384.0}, {"member": "O on sites of N", "note": "This method couldn't resolve the resistivity, so none is given. The perfect crystal should give zero, but on average over the functionals it gives over half as much as these cells, as the fit can take low transitions between a crystal's own bands for scattering."}, {"member": "Si on sites of Ta", "note": "In r²SCAN the cells differ so much that the value is over 15% unsure. The perfect crystal should give zero, but gives 270 µΩ·cm in r²SCAN, 180 µΩ·cm in PBEsol and 180 µΩ·cm in LDA, as the fit can take low transitions between a crystal's own bands for scattering. So the method may not resolve this value, which could be much too high. The perfect crystal has few or slow carriers, which so few k-points sample poorly, so with few or weak defects the value may be off severalfold. In the relaxation up to 14 of a cell's atoms on sites moved by over 0.6 Å, so many of its defects may have changed their form, and the name says only how they began.", "r²SCAN": 606.0, "PBEsol": 533.0, "LDA": 532.0}, {"member": "vacancies on sites of N", "note": "The perfect crystal should give zero, but gives 270 µΩ·cm in r²SCAN, 180 µΩ·cm in PBEsol and 180 µΩ·cm in LDA, as the fit can take low transitions between a crystal's own bands for scattering. So the method may not resolve this value, which could be much too high. The perfect crystal has few or slow carriers, which so few k-points sample poorly, so with few or weak defects the value may be off severalfold.", "r²SCAN": 550.0, "PBEsol": 476.0, "LDA": 463.0}, {"member": "vacancies on sites of Ta", "note": "Above about 300 µΩ·cm, localisation and the functionals' too small gaps matter, so the true value may be far higher. The perfect crystal should give zero, but gives 270 µΩ·cm in r²SCAN, 180 µΩ·cm in PBEsol and 180 µΩ·cm in LDA, as the fit can take low transitions between a crystal's own bands for scattering. But these cells' spectrum in PBEsol is flat on average up to 0.3 eV, and each method's value is within 10% of what its lowest 0.05 eV gives with no fit, so the fit probably doesn't err so here. The perfect crystal has few or slow carriers, which so few k-points sample poorly, so with few or weak defects the value may be off severalfold. A cell changed its shape by 3%, which a film's surroundings might not allow.", "r²SCAN": 572.0, "PBEsol": 497.0, "LDA": 489.0}], "agreement": {"margin": 2.0, "all methods": {"on_each_member's_sign": {"agree": 6, "disagree": 0}, "on_each_pair's_order": {"agree": 15, "disagree": 0}}, "PBEsol against r²SCAN": {"on_each_member's_sign": {"agree": 6, "disagree": 0}, "on_each_pair's_order": {"agree": 15, "disagree": 0}, "mean_difference": -55.8, "mean_absolute_difference_as_percent_of_the_mean_size": 11.8, "mean_absolute_difference_in_changes_between_members_as_percent_of_their_mean_size": 16.5}, "LDA against r²SCAN": {"on_each_member's_sign": {"agree": 6, "disagree": 0}, "on_each_pair's_order": {"agree": 15, "disagree": 0}, "mean_difference": -61.2, "mean_absolute_difference_as_percent_of_the_mean_size": 12.9, "mean_absolute_difference_in_changes_between_members_as_percent_of_their_mean_size": 19.0}}}]}